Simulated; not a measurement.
{"formula": "Pd2Ag5Al", "space_group": "Pbam", "property": "barrier to an atom's migration", "of": {"atom": "Ag", "mechanism": "interstitial", "path": "the easiest"}, "method": {"name": "a search for hops in the learned potential PET-MAD, which gave no path to be calculated in r²SCAN", "program": "UPET 0.3.1 and ASE 3.30", "known_error": "For self-interstitials in our tests, plain r²SCAN was within 0.06 eV of the measured barrier in four pure metals, and 0.8 eV above it in platinum."}, "notes": ["The search ran in the learned potential PET-MAD, in a supercell of 64 atoms that repeats every 9.8 Å, with the crystal's lattice held. The interstitial and its saddles were then relaxed again in a cell of 256 atoms (16.1 Å), whose energies are given.", "Within one search, any second potential only recalculates the energies, with no atom moved, and its figures aren't given here."], "structure": {"cell": {"a": 5.719, "b": 11.356, "c": 4.002}, "sites": [["Pd", "4g", 0.1885, 0.3948, 0], ["Ag", "2b", 0, 0, 0.5], ["Ag", "4g", 0.1997, 0.1351, 0], ["Ag", "4h", 0.0536, 0.7486, 0.5], ["Al", "2d", 0, 0.5, 0.5]], "relaxed_in": "r²SCAN", "starting_structure": "a guess, made by putting other elements into a known structure and scaling its cell"}, "values": {"barrier_eV": null}, "ground_state": {"method": "r²SCAN", "program": "dft", "energy_above_hull_meV_per_atom": 100, "magnetic_order": "none"}, "notes_on_the_results": {"notes": ["No barrier is given, since in the learned potential PET-MAD the extra Ag takes a site of Al and pushes that atom out, which would then move on in its place.", "The interstitial can rest in several forms. Form A is a pair of Ag atoms 4.88 Å apart that share one Ag3 site (1 atom of Al has moved 2.4 Å). Form B, which is 0.46 eV higher, is a pair of Ag atoms 4.15 Å apart that share one Ag2 site (1 atom of Al has moved 2.2 Å). Form C, which is 0.40 eV higher, is at (0.19, 0.39, 0.35), with 1 Al at 2.37 Å, 2 Pd at 2.46 to 2.71 Å and 5 Ag at 2.57 to 3.01 Å (1 atom of Pd has moved 1.1 Å). Form D, which is 0.35 eV higher, is a pair of Ag atoms 2.49 Å apart that share one Ag1 site.", "Energies are counted from the interstitial's lowest form. The interstitial's lowest hops are one from form A to form D, in which 4 atoms move, but not in step, by 2.79, 2.29, 1.22 and 0.96 Å, with its saddle at 0.50 eV; one from form D to form C, in which 3 atoms move, but not in step, by 3.04, 2.25 and 1.28 Å, at 0.51 eV; one from form A to form D, in which 3 atoms move, but not in step, by 1.84, 1.22 and 0.96 Å, at 0.54 eV in the smaller cell; one from form B to form B, in which 2 atoms move together, by 1.08 and 1.08 Å, at 0.96 eV; one from form A to form B, in which 2 atoms move together, by 1.08 and 0.96 Å, at 1.03 eV. A saddle that is given only for the smaller cell couldn't be followed into the larger. Of 40 candidate hops, 14 were followed to a saddle, and 1 of those proved to be several hops in a row. The search dropped 1 of the 40 beforehand, for lying over about 5 eV halfway or for sliding to another resting place.", "As the potential relaxes them, without DFT, the hops that it followed to a saddle cross the crystal in the ab plane at 0.54 eV, which fails a check and may be far off. That figure doesn't count as a value. Halfway along, and roughly relaxed by the potential in the smaller cell, one hop whose saddle wasn't reached lies at 0.62 eV. The search broke down there, so that is no result. Every barrier, place, length and energy here, but the perfect crystal's, comes from structures that the learned potential relaxed and DFT didn't."]}, "run_times": {"this_property": ["The learned potential PET-MAD, relaxations and nudged elastic bands for an interstitial's hops, then single points of the smaller cell in PET-OMat (65 atoms, at least 14 paths, minima and saddles relaxed again with 257 atoms): 2.3 h on 16 vCPUs (AMD EPYC)."]}}